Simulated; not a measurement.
{"formula": "MgIn3Ga3", "space_group": "R-3", "property": "orbital make-up of the electronic states", "method": {"name": "r²SCAN, with Löwdin's projections of the states", "program": "our DFT code", "known_error": "In our tests on 61 crystals, our DFT code and VASP agreed within 0.05 eV on a centre and 1 point on a share nine times in ten, but another choice of orbitals often changes a share by 10 to 60% of itself, and typically moves a centre by 0.1 eV, or by 0.3 for an early metal's d and 0.7 for a metal's p."}, "notes": ["Our DFT code projects the states on free atoms' orbitals, made orthogonal by Löwdin's method, and our own script averages over energy, so counts and shares are approximate.", "A shell's centre is the mean energy of the middle 80% of its filled states, over all its element's atoms, and its marks are the means around their 10% and 90% points. Its count includes its share of the bonds, so a formally empty shell has one too.", "Energies are from the Fermi level, and states are counted down to −17 eV. A shell may have gaps between its marks, so its centre is a mean and needn't be a level. Weight in a distant band can pull a mark far out, and the centre too.", "Densities of states are of both spins, and are converged to about 5%, except beside narrow peaks and in dips. Those at the Fermi level are averaged over about 0.1 eV, so beside a steep edge they take in its tail.", "The rest of the states lies in shells that aren't named, such as most elements' outer s, or in no orbital, as between the atoms. Most metals' empty p shells aren't projected on, so their neighbours' counts and shares take in part of that weight.", "These states are calculated without spin–orbit coupling, which would split In 5p."], "values": {"filled_shells": {"In 5s": {"electrons_per_atom": 1.2, "centre_eV": -4.82, "lower_mark_eV": -9.0, "upper_mark_eV": -1.0}, "In 5p": {"electrons_per_atom": 1.9, "centre_eV": -3.81, "lower_mark_eV": -8.4, "upper_mark_eV": -0.6}, "Ga 4s": {"electrons_per_atom": 1.4, "centre_eV": -5.19, "lower_mark_eV": -9.4, "upper_mark_eV": -1.1}, "Ga 4p": {"electrons_per_atom": 1.9, "centre_eV": -3.78, "lower_mark_eV": -8.3, "upper_mark_eV": -0.7}}, "states_at_the_fermi_level_per_eV_per_atom": 0.38, "mean_states_per_eV_per_atom_in_ranges_from_the_fermi_level": {"−1.5 to 0 eV": 0.39, "−0.3 to 0 eV": 0.4, "0 to 0.3 eV": 0.4, "0 to 1.5 eV": 0.41}, "shares_at_the_fermi_level_percent": {"Ga 4p": 32, "In 5p": 32, "In 5s": 15, "Ga 4s": 14, "the rest": 7}, "states_at_the_fermi_level_per_eV_per_atom_of_its_element": {"In 5s": 0.13, "In 5p": 0.28, "Ga 4s": 0.12, "Ga 4p": 0.29}}, "structure": {"cell": {"a": 8.297, "c": 15.273}, "sites": [["Mg", "6c", 0, 0, 0.2435], ["In", "18f", 0.0362, 0.2412, 0.4139], ["Ga", "18f", 0.0541, 0.2255, 0.9162]], "relaxed_in": "r²SCAN", "starting_structure": "a calculated one from the Alexandria database"}, "ground_state": {"method": "r²SCAN", "program": "our DFT code", "energy_above_hull_meV_per_atom": 107, "magnetic_order": "none"}, "notes_on_the_results": {"notes": ["Within 1.5 eV of the Fermi level the density of states, per eV and atom and averaged over about 0.1 eV, is highest (0.45) at +0.80 eV. Within 1.5 eV of the Fermi level it is lowest (0.33) at the lower end of that range."]}, "run_times": {"this_property": ["Our DFT code, r²SCAN single point with density of states (14 atoms, 6×6×6 k-mesh, 10×10×10 k-mesh for the density of states): 32 s on 16 vCPUs (AMD EPYC)."]}}